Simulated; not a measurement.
{"formula": "AlHS", "space_group": "Pnnm", "property": "effective masses", "method": {"name": "r²SCAN+rVV10 without spin–orbit coupling or phonons, as the bare bands' conductivity masses, averaged over each edge's carriers at 300 K", "program": "The DFT code and BoltzTraP2 26.3.1", "known_error": "In our tests against HSE06 with spin–orbit coupling, r²SCAN's mean masses were 8% off for the electrons of 12 semiconductors and 13% off for the holes of nine, which were mostly too light."}, "notes": ["The layers lie in the ac plane.", "A carrier's mass is the harmonic mean over directions.", "The distance to the next band is the least at one k-point, among the states within 0.1 eV of the edge.", "The remaining notes are on the crystal's structure and ground state.", "The gap in r²SCAN+rVV10 is typically 20 to 30% too narrow, by our tests."], "values": {"electron_mass_mₑ": 0.51, "electron_masses_by_direction_mₑ": {"along c": 0.31, "along a": 0.69, "along b": 0.85}, "electron_mass_within_layers_mₑ": 0.43, "electron_density_of_states_mass_mₑ": 0.56, "effective_density_of_conduction_states_at_300_K_per_cm3": 1.1e+19, "conduction_bottom_at": "Γ", "distance_to_the_next_conduction_band_eV": 0.24, "hole_mass_mₑ": 1.4, "hole_masses_by_direction_mₑ": {"along b": 1.0, "along a": 1.6, "along c": 1.9}, "hole_mass_within_layers_mₑ": 1.8, "hole_density_of_states_mass_mₑ": 1.6, "effective_density_of_valence_states_at_300_K_per_cm3": 5.2e+19, "valence_top_at": "Γ", "distance_to_the_next_valence_band_eV": 0.28}, "structure": {"cell": {"a": 4.807, "b": 11.689, "c": 3.635}, "sites": [["Al", "4g", 0.031, 0.1602, 0], ["H", "4g", 0.2423, 0.0576, 0], ["S", "4g", 0.2409, 0.3382, 0]], "relaxed_in": "r²SCAN+rVV10", "starting_structure": "a calculated one, made by putting other elements into a structure from the Materials Project or the Crystallography Open Database and relaxing it with the learned potential PET-OMat"}, "ground_state": {"method": "r²SCAN+rVV10", "program": "dft", "energy_above_hull_meV_per_atom": 41, "magnetic_order": "none"}, "run_times": {"this_property": ["r²SCAN+rVV10 single point with band energies, 6 runs (12 atoms, 48 k-points): from 5 s (bands at 56 k-points) to 7 s (bands at 320 k-points) on 16 vCPUs (AMD EPYC), summing to 36 s.", "BoltzTraP2, band interpolation and Boltzmann transport (12 atoms, 6 bands, 624 irreducible k-points): 21 s on 4 vCPUs (AMD EPYC).", "Together these used 11 vCPU-minutes."]}}